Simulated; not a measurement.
{"formula": "Cu2ZnSiSe4", "space_group": "Pmn2_1", "property": "vacancy", "of": {"defect": "Zn vacancy", "charge": 0}, "method": {"name": "r²SCAN supercell, relaxed in a fixed cell", "program": "dft", "known_error": "In 25 pure metals the vacancy's energy was 0.3 eV from the measured one on average and up to 1.1 eV off, and five vacancies other than O's in compounds with a gap were 0.2 to 1.1 eV too low; no alloy or metallic compound was checked, and of magnetic compounds only two oxides, whose O vacancies were 0.3 and 0.9 eV too high."}, "notes": ["It is in a supercell of 64 atoms that repeats every 12.1 Å.", "In the compound the chemical potential of Zn is at most its element's, and wherever it is lower, the vacancy costs less by as much.", "This functional tends to spread holes that may really be localised, with a distortion and a deep level, and no starting structure was made to localise a single one.", "Only the neutral defect was calculated, though in a crystal with a gap a charged one may cost less.", "The remaining notes are on the crystal's structure and ground state.", "r²SCAN puts Cu's and Ag's filled d levels too high, so such a compound's gap is typically 0.6 to 1.1 eV too narrow, and can close."], "caution": "Some of these results are doubtful; see the notes after them.", "values": {"formation_energy_with_its_atom_put_in_its_element_eV": 1.35, "the_same_with_no_atom_moved_eV": 1.76, "element_as": "hcp Zn (space group P6_3/mmc)", "change_of_net_moment_muB": 0.0}, "structure": {"cell": {"a": 7.738, "b": 6.772, "c": 6.452}, "sites": [["Cu", "4b", 0.2478, 0.1732, 0], ["Zn", "2a", 0, 0.3484, 0.4898], ["Si", "2a", 0, 0.6687, 0.9899], ["Se", "2a", 0, 0.3493, 0.8726], ["Se", "2a", 0, 0.6813, 0.3471], ["Se", "4b", 0.2399, 0.8369, 0.8703]], "relaxed_in": "r²SCAN", "starting_structure": "a calculated one from the Materials Project"}, "ground_state": {"method": "r²SCAN", "program": "dft", "energy_above_hull_meV_per_atom": 4, "magnetic_order": "none"}, "notes_on_the_results": {"notes": ["Relaxing moves the nearest atoms: 4 Se by 0.06 to 0.21 Å inwards.", "The crystal's gap in r²SCAN is 0.92 eV, and the vacancy leaves 2.0 holes in the valence band or near it. Electrons or holes crowd the band of so small a cell, and an estimate of that, 0.35 eV, has been taken off the energy. Even so, the vacancy's energy can lie 0.5 eV from a lone one's.", "A learned potential (PET-OMat) gave DFT its first guess, and found no other low minimum by pushing the atoms around this vacancy. Four further starting structures for DFT had a new bond between two of the vacancy's anions. Those gave no clearly lower form."]}, "run_times": {"this_property": ["The learned potential PET-OMat, relaxations of a supercell with a vacancy (63 atoms, 1 defect position): 23 s on 16 vCPUs (Intel Xeon).", "r²SCAN relaxation in a fixed cell, 6 runs (2×2×2 k-mesh): from 48 s (63 atoms, 5 steps) to 1.9 min (63 atoms, 8 steps) on 16 vCPUs (AMD EPYC), summing to 8.2 min.", "r²SCAN single point, 12 runs (63 atoms): from 62 s (2×2×2 k-mesh) to 2.2 min (2×2×2 k-mesh, spin-polarised) on 16 vCPUs, summing to 20 min.", "r²SCAN single point, 2 runs (16 atoms): 23 s (32 k-points) and 51 s (108 k-points) on 4 vCPUs (Intel Xeon).", "Together these used 7.6 vCPU-hours.", "Its runs, timed or not, include those on the perfect crystal, but not any shared ones behind its element's energy."]}}